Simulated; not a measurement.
{"formula": "BaMnIrP2", "space_group": "I-4m2", "property": "band gap", "method": {"name": "HSE06, without phonons or spin–orbit coupling", "program": "dft", "known_error": "In our tests HSE06 closed several narrow gaps, of up to 0.3 eV, and an optical one of 0.75 eV. A zero can also be false where the real crystal has a lower symmetry."}, "notes": ["The run keeps the crystal's symmetry, so it could miss a gap that needs orbitals or charges to order.", "The remaining notes are on the crystal's structure and ground state.", "r²SCAN can give a metal moments that are too large, or that the real one lacks, and can choose the wrong order."], "structure": {"cell": {"a": 3.975, "c": 12.633}, "sites": [["Ba", "2a", 0, 0, 0], ["Mn", "2c", 0, 0.5, 0.25], ["Ir", "2d", 0, 0.5, 0.75], ["P", "4e", 0, 0, 0.3493]], "relaxed_in": "r²SCAN", "starting_structure": "a calculated one from the Open Quantum Materials Database"}, "values": {"band_gap_eV": 0.0}, "ground_state": {"method": "r²SCAN", "program": "dft", "energy_above_hull_meV_per_atom": 70, "band_gap_eV": 0.0, "band_gap_with_spin_orbit_eV": 0.0, "magnetic_order": "antiferromagnetic"}, "notes_on_the_results": {"notes": ["The valence and conduction bands overlap, by at least 0.51 eV."]}, "run_times": {"this_property": ["HSE06 single point with band energies (10 atoms, 90 k-points, bands at 9 k-points, spin-polarised): 8.2 min on 16 vCPUs (AMD EPYC).", "HSE06 single point (10 atoms, 90 k-points, spin-polarised): 2.6 min on 16 vCPUs (AMD EPYC).", "Together these used 2.9 vCPU-hours."]}}